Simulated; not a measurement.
{"formula": "NiPt3B2", "space_group": "Pm", "property": "orbital make-up of the electronic states", "method": {"name": "r²SCAN, with Löwdin's projections of the states", "program": "our DFT code", "known_error": "In our tests on 61 crystals, our DFT code and VASP agreed within 0.05 eV on a centre and 1 point on a share nine times in ten, but another choice of orbitals often changes a share by 10 to 60% of itself, and typically moves a centre by 0.1 eV, or by 0.3 for an early metal's d and 0.7 for a metal's p."}, "notes": ["Our DFT code projects the states on free atoms' orbitals, made orthogonal by Löwdin's method, and our own script averages over energy, so counts and shares are approximate.", "A shell's centre is the mean energy of the middle 80% of its filled states, over all its element's atoms, and its marks are the means around their 10% and 90% points. Its count includes its share of the bonds, so a formally empty shell has one too.", "Energies are from the Fermi level, and states are counted down to −12 eV, or −17 for B 2p. A shell may have gaps between its marks, so its centre is a mean and needn't be a level. Weight in a distant band can pull a mark far out, and the centre too.", "Densities of states are of both spins, and are converged to about 5%, except beside narrow peaks and in dips. Those at the Fermi level are averaged over about 0.1 eV, so beside a steep edge they take in its tail.", "The rest of the states lies in shells that aren't named, such as most elements' outer s, or in no orbital, as between the atoms. Most metals' empty p shells aren't projected on, so their neighbours' counts and shares take in part of that weight.", "These states are calculated without spin–orbit coupling, which would split Pt 5d."], "structure": {"cell": {"a": 4.141, "b": 3.221, "c": 5.497, "beta": 91.38}, "sites": [["Ni", "1a", 0, 0, 0], ["Pt", "1a", 0.4896, 0, 0.3173], ["Pt", "1b", -0.0043, 0.5, 0.5258], ["Pt", "1b", 0.512, 0.5, 0.8673], ["B", "1a", 0.721, 0, 0.6734], ["B", "1b", 0.2048, 0.5, 0.1744]], "relaxed_in": "r²SCAN", "starting_structure": "a calculated one from the Open Quantum Materials Database"}, "values": {"filled_shells": {"Ni 3d": {"electrons_per_atom": 8.8, "centre_eV": -1.62, "lower_mark_eV": -4.0, "upper_mark_eV": -0.6}, "Pt 5d": {"electrons_per_atom": 8.9, "centre_eV": -3.72, "lower_mark_eV": -6.7, "upper_mark_eV": -1.2}, "B 2p": {"electrons_per_atom": 2.6, "centre_eV": -4.98, "lower_mark_eV": -7.4, "upper_mark_eV": -1.4}}, "states_at_the_fermi_level_per_eV_per_atom": 0.26, "mean_states_per_eV_per_atom_in_ranges_from_the_fermi_level": {"−1.5 to 0 eV": 1.12, "−0.3 to 0 eV": 0.38, "0 to 0.3 eV": 0.24, "0 to 1.5 eV": 0.2}, "shares_at_the_fermi_level_percent": {"Pt 5d": 35, "Ni 3d": 26, "B 2p": 21, "the rest": 18}, "states_at_the_fermi_level_per_eV_per_atom_of_its_element": {"Ni 3d": 0.41, "Pt 5d": 0.18, "B 2p": 0.16}}, "ground_state": {"method": "r²SCAN", "program": "our DFT code", "energy_above_hull_meV_per_atom": 46, "magnetic_order": "none"}, "notes_on_the_results": {"notes": ["Within 1.5 eV of the Fermi level the density of states, per eV and atom and averaged over about 0.1 eV, is highest (1.95) at −1.15 eV. It stays above half of that from −1.78 to −0.68 eV, which reaches beyond those 1.5 eV. Within 1.5 eV of the Fermi level it is lowest (0.096) at the upper end of that range.", "The remaining notes are on the crystal's structure and ground state.", "Another structure of this formula, one from Alexandria in space group C2/m, lies 35 meV per atom below the crystal."]}, "run_times": {"this_property": ["Our DFT code, r²SCAN single point with density of states (6 atoms, 693 k-points, 3,840-point k-mesh for the density of states): 36 s on 16 vCPUs (AMD EPYC)."]}}